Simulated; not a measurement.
{"formula": "Zr3S4", "space_group": "Cmmm", "property": "optical response and colour of a metal", "method": {"name": "r²SCAN", "program": "dft", "known_error": "In our tests on 21 metals, its reflectance near 633 nm missed the measured one by 4 percentage points in the median, but by 19 to 28 in copper, TiN and AuAl₂, and in an earlier test by 38 in VN."}, "notes": ["The spectrum is that of independent particles, without local fields or spin–orbit coupling. The free electrons' damping isn't calculated, but taken as 0.1 eV. The transitions between bands are smeared by 0.1 eV, and their lifetimes, which would smooth peaks and dips, are left out.", "A reflectance is a flat surface's at normal incidence, and the colour is that of its mirror reflection in daylight. They and ε are means over polarisations. The film is free-standing and has that mean ε, and the sunlight is AM1.5G. The sphere is far smaller than the wavelength, and a value for a range is a mean over photon energy. The dip is the lowest clear local minimum from 390 to 750 nm, and its place is only rough.", "The lowest plasmon is taken as the first energy at which ε₁ rises through zero with an ε₂ under 2, or under 5 if that zero is sharp. The strongest peak of energy loss can lie far higher. Over 8 eV ε₁ often grazes zero, so the plasmon can be many eV wide, and another zero could have counted. Its energy hasn't been tested against measurement."], "structure": {"cell": {"a": 7.351, "b": 10.202, "c": 3.675}, "sites": [["Zr", "2a", 0, 0, 0], ["Zr", "4f", 0.25, 0.25, 0.5], ["S", "4h", 0.2528, 0, 0.5], ["S", "4i", 0, 0.26, 0]], "relaxed_in": "r²SCAN", "starting_structure": "a calculated one from the Materials Project"}, "values": {"unscreened_plasma_energy_of_free_electrons_eV": 5.1, "least_unscreened_plasma_energy_over_polarisations_eV": 4.58, "polarisation_of_plasmon_and_onset": "along c", "lowest_plasmon_eV": 20.3, "interband_onset_eV": null, "reflectance_percent": {"450 nm": 16, "550 nm": 56, "633 nm": 69, "650 nm": 71}, "permittivity_at_633_nm": {"ε1": -7.2, "ε2": 5.0}, "dip_in_reflectance": {"wavelength_nm": 440, "reflectance_percent": 12}, "interband_ε2": {"0.5 eV": 15, "0.75 eV": 13, "1 eV": 35, "1.25 eV": 23, "1.5 eV": 10, "2 eV": 4.4, "3 eV": 2.8, "5 eV": 6.2}, "plasmonic_quality_−ε1/ε2_at_633_nm": 1.4, "colour_CIELAB": {"L*": 79, "a*": -1, "b*": 46, "C*": 46}, "sunlight_absorbed_by_an_opaque_piece_percent": 37, "daylight_through_a_10_nm_film_percent": 65, "width_of_hyperbolic_range_eV": 0.0, "absorption_of_a_small_sphere_in_water_um2_per_um3": {"400 to 700 nm": 40, "700 to 1350 nm": 5.3}, "mean_interband_ε2_from_800_to_2500_nm": 20}, "ground_state": {"method": "r²SCAN", "program": "dft", "energy_above_hull_meV_per_atom": 54, "magnetic_order": "none"}, "notes_on_the_results": {"notes": ["The free electrons' plasma energy is 5.10 eV (4.8 along a, 4.6 along b and 5.9 along c). The plasmon is given for light polarised along c, where the crystal conducts best. That polarisation's ε₁ first rises through zero at 2.62 eV, but with an ε₂ of 2.4 that is too damped to count as a plasmon. With such a loss a zero counts only if its width is under a fifth of its energy, and this one's width is 0.61 eV. The lowest zero that is sharp, or has little loss, is the plasmon at 20.30 eV. By axis, the lowest plasmons are: none under 8 eV (a zero at 2.68 eV is too damped) along a, 2.75 eV (a zero at 0.75 eV is too damped) along b and none under 8 eV (a zero at 2.62 eV is too damped) along c.", "Up to 8 eV, the mean ε₂ of the transitions between bands has local peaks of 39 at 1.1 eV, 4.3 at 3.3 eV and 8.8 at 6.6 eV. For light polarised along c, the ε₂ of the transitions between bands is already over 1 at 0.3 eV, the lowest energy that is looked at, so no onset is given. A clear window, in which it stays under 1 just above the plasmon, is looked for only where the plasmon lies under 5 eV.", "At 633 nm, depending on the polarisation, it reflects 67% along a, 72% along b and 68% along c, a contrast of 5 points.", "Between 0.5 and 5 eV, a small sphere of it in water absorbs with its most prominent peak at 2.34 eV, where its cross-section for each volume is 70 μm² per μm³ and ε is −3.9 + 3.3i for the polarisation that absorbs most. The sphere's plasmon needs ε₁ near −3.5 and a small ε₂.", "From 7.00 eV to 8 eV, the highest that is looked at, ε₁ is negative for one polarisation and positive for another, and that is the widest of several such stretches. But to count as hyperbolic it has to be larger in size than ε₂ in both, and no such range is 0.05 eV wide. Within that stretch it comes nearest at 7.93 eV, where ε is 1.0 + 6.7i along a, −1.0 + 6.3i along b and 0.24 + 7.3i along c.", "The remaining notes are on the crystal's structure and ground state.", "Another structure of this formula, one from the Materials Project in space group P-1, lies 19 meV per atom below the crystal."]}, "run_times": {"this_property": ["r²SCAN single point with independent-particle optics (7 atoms, 432 k-points, 56 empty bands): 14 min on 4 vCPUs (AMD EPYC)."]}}